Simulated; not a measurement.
{"formula": "C12H10O4", "space_group": "P-1", "property": "electric field gradients and quadrupole couplings", "method": {"name": "r²SCAN+rVV10", "program": "dft", "known_error": "In our tests on 74 crystals, 83 quadrupole couplings of various elements lay typically 10% from the measured ones, and within 25% four times in five, though small ones can be far off."}, "notes": ["The gradients are for atoms at rest. Vzz is the tensor's principal value of largest size. A coupling is the size of eQVzz/h, for the isotope's tabulated quadrupole moment Q (Stone, IAEA, INDC(NDS)-0833, 2021). A site's number counts its element's sites in the structure's order.", "Our tests had no ²H. Where water or a CH₃, NH₃ or NH₄ group turns, a measured coupling is an average, and can be far smaller.", "The remaining notes are on the crystal's structure and ground state.", "In a crystal of molecules, the gap in r²SCAN+rVV10 was typically 35 to 45% narrower than by G₀W₀ in our tests."], "caution": "Some of these results are doubtful; see the notes after them.", "structure": {"cell": {"a": 7.213, "b": 8.266, "c": 8.828, "alpha": 68.59, "beta": 74.17, "gamma": 88.64}, "sites": [["C", "2i", 0.0141, 0.2742, 0.209], ["C", "2i", 0.0556, 0.1174, 0.1835], ["C", "2i", 0.055, 0.0362, 0.6985], ["C", "2i", 0.1281, 0.7946, 0.1488], ["C", "2i", 0.1264, 0.7224, 0.652], ["C", "2i", 0.2034, 0.0391, 0.5546], ["C", "2i", 0.2097, 0.1085, 0.0445], ["C", "2i", 0.2333, 0.8771, 0.5326], ["C", "2i", 0.2421, 0.9511, 0.0301], ["C", "2i", 0.3199, 0.3687, 0.4433], ["C", "2i", 0.3243, 0.1951, 0.4269], ["C", "2i", 0.3322, 0.27, 0.9204], ["H", "2i", 0.0976, 0.3946, 0.1202], ["H", "2i", 0.1538, 0.6022, 0.6302], ["H", "2i", 0.1838, 0.4245, 0.4298], ["H", "2i", 0.2425, 0.3695, 0.8636], ["H", "2i", 0.3321, 0.3575, 0.5669], ["H", "2i", 0.3558, 0.9361, 0.9282], ["H", "2i", 0.4088, 0.3253, 0.9841], ["H", "2i", 0.4386, 0.4541, 0.3419], ["H", "2i", 0.4189, 0.9945, 0.328], ["H", "2i", 0.4388, 0.2425, 0.8207], ["O", "2i", 0.0188, 0.1897, 0.7173], ["O", "2i", 0.1424, 0.6487, 0.1475], ["O", "2i", 0.3637, 0.8683, 0.3974], ["O", "2i", 0.4394, 0.1835, 0.2977]], "relaxed_in": "r²SCAN+rVV10", "starting_structure": "a measured one from the Crystallography Open Database"}, "values": {"sites": {"C1": {"Vzz_1e21_V_per_m2": 3.97, "asymmetry": 0.2}, "C2": {"Vzz_1e21_V_per_m2": 1.29, "asymmetry": 0.45}, "C3": {"Vzz_1e21_V_per_m2": -3.7, "asymmetry": 0.09}, "C4": {"Vzz_1e21_V_per_m2": -4.0, "asymmetry": 0.19}, "C5": {"Vzz_1e21_V_per_m2": 1.94, "asymmetry": 0.44}, "C6": {"Vzz_1e21_V_per_m2": 0.32, "asymmetry": 0.91}, "C7": {"Vzz_1e21_V_per_m2": 4.21, "asymmetry": 0.26}, "C8": {"Vzz_1e21_V_per_m2": -3.59, "asymmetry": 0.54}, "C9": {"Vzz_1e21_V_per_m2": 1.32, "asymmetry": 0.97}, "C10": {"Vzz_1e21_V_per_m2": 1.04, "asymmetry": 0.6}, "C11": {"Vzz_1e21_V_per_m2": 4.95, "asymmetry": 0.35}, "C12": {"Vzz_1e21_V_per_m2": 0.95, "asymmetry": 0.44}, "H1": {"Vzz_1e21_V_per_m2": 2.8, "asymmetry": 0.04, "isotope": "2H", "quadrupole_coupling_size_MHz": 0.194, "highest_NQR_line_MHz": 0.147}, "H2": {"Vzz_1e21_V_per_m2": 2.9, "asymmetry": 0.06, "isotope": "2H", "quadrupole_coupling_size_MHz": 0.201, "highest_NQR_line_MHz": 0.153}, "H3": {"Vzz_1e21_V_per_m2": 2.78, "asymmetry": 0.04, "isotope": "2H", "quadrupole_coupling_size_MHz": 0.192, "highest_NQR_line_MHz": 0.146}, "H4": {"Vzz_1e21_V_per_m2": 2.74, "asymmetry": 0.04, "isotope": "2H", "quadrupole_coupling_size_MHz": 0.19, "highest_NQR_line_MHz": 0.144}, "H5": {"Vzz_1e21_V_per_m2": 2.85, "asymmetry": 0.04, "isotope": "2H", "quadrupole_coupling_size_MHz": 0.197, "highest_NQR_line_MHz": 0.15}, "H6": {"Vzz_1e21_V_per_m2": 2.92, "asymmetry": 0.08, "isotope": "2H", "quadrupole_coupling_size_MHz": 0.202, "highest_NQR_line_MHz": 0.155}, "H7": {"Vzz_1e21_V_per_m2": 2.71, "asymmetry": 0.03, "isotope": "2H", "quadrupole_coupling_size_MHz": 0.187, "highest_NQR_line_MHz": 0.141}, "H8": {"Vzz_1e21_V_per_m2": 2.85, "asymmetry": 0.03, "isotope": "2H", "quadrupole_coupling_size_MHz": 0.197, "highest_NQR_line_MHz": 0.149}, "H9": {"Vzz_1e21_V_per_m2": 2.04, "asymmetry": 0.25, "isotope": "2H", "quadrupole_coupling_size_MHz": 0.141, "highest_NQR_line_MHz": 0.114}, "H10": {"Vzz_1e21_V_per_m2": 2.76, "asymmetry": 0.05, "isotope": "2H", "quadrupole_coupling_size_MHz": 0.191, "highest_NQR_line_MHz": 0.145}, "O1": {"Vzz_1e21_V_per_m2": 15.2, "asymmetry": 0.01, "Vzz_axis": "at 26° to its shortest bond (to C)", "isotope": "17O", "quadrupole_coupling_size_MHz": 9.43, "highest_NQR_line_MHz": 2.83}, "O2": {"Vzz_1e21_V_per_m2": -13.9, "asymmetry": 0.14, "Vzz_axis": "at 89° to its shortest bond (to C)", "isotope": "17O", "quadrupole_coupling_size_MHz": 8.61, "highest_NQR_line_MHz": 2.57}, "O3": {"Vzz_1e21_V_per_m2": 12.6, "asymmetry": 0.31, "Vzz_axis": "at 59° to the line to its nearest atom, an H", "isotope": "17O", "quadrupole_coupling_size_MHz": 7.81, "highest_NQR_line_MHz": 2.3}, "O4": {"Vzz_1e21_V_per_m2": -15.2, "asymmetry": 0.08, "Vzz_axis": "at 88° to its shortest bond (to C)", "isotope": "17O", "quadrupole_coupling_size_MHz": 9.4, "highest_NQR_line_MHz": 2.82}}}, "ground_state": {"method": "r²SCAN+rVV10", "program": "dft", "energy_above_hull_meV_per_atom": 200, "magnetic_order": "none"}, "notes_on_the_results": {"notes": ["By Löwdin's projections, O1's p orbital along the axis of Vzz holds 1.27 electrons, and the two across it 1.70 each on average; O2's p orbital along the axis of Vzz holds 1.80 electrons, and the two across it 1.48 each on average; O4's p orbital along the axis of Vzz holds 1.81 electrons, and the two across it 1.47 each on average. These counts move charge from anions to cations, so they compare only between sites with like neighbours, and to about 0.03 electron. In our tests such counts followed large changes of a gradient, but not always those of about 10%.", "Where the asymmetry is near 1, Vzz's sign and axis say little.", "The remaining notes are on the crystal's structure and ground state.", "Its volume ends 7% smaller than in the measured structure from which it began. The calculation leaves out thermal and zero-point expansion."]}, "run_times": {"this_property": ["r²SCAN+rVV10 single point with electric field gradients (52 atoms, 96 k-points): 19 s on 16 vCPUs (AMD EPYC).", "r²SCAN+rVV10 single point (52 atoms, 96 k-points): 25 s on 16 vCPUs (AMD EPYC).", "Together these used 12 vCPU-minutes."]}}